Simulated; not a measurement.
{"series": "XPS lines: F on the dangling bonds in a stack of Si₂N₂O on Si(001)", "what_changes": "the site. The atom with the hole differs too, as each member says", "about": "These values are gathered from the members' own records, and the series may have further members that aren't given here. A pair of members is compared in the methods that have both. The methods disagree on it if two put it in opposite orders, each by more than any stated margin, and it's otherwise too close to tell if one is within that margin. Signs are counted likewise. A percentage is null where the mean size is within the margin. Agreement between methods doesn't show that they're right.", "quantities": [{"quantity": "the added atom's F 1s binding energy from the valence edge of Si, in eV, with the defect in charge 0", "methods_and_checks": ["XPS binding energies by ΔSCF in VASP 6.6.1, with plane waves to 420 eV and PAW potentials, in the screened hybrid HSE06, the meta-GGA r²SCAN and the GGA PBEsol, each self-consistent. A binding energy is the total energy with one core electron taken from one atom, less the ground state's, with the atoms held. The valence electrons relax about the hole. The hole is spherical and has no spin, and the other core electrons are frozen, so there are no multiplets, spin–orbit splittings, satellites or widths. The structures were relaxed beforehand in our DFT code's HSE06. The runs have the one k-point (¼, ¼, ¼). The electron leaves the cell, and the hole's periodic images are removed by this study's own solution of Komsa and Pasquarello's model, with the layers' calculated optical permittivities. That leaves a lone hole at its nearest interface, with the thick layer on each side going on for ever, and with any layer of under 8.5 Å between them as it is. No layer has free carriers. The defect has the lowest form that a search found near its site, from starts that were built by rule or proposed by learned potentials. It's named as it was built, and its bonds show what it became. Only a few of the added and near atoms have a hole. Most near ones were picked for a bond to an added atom or for the largest change of their potential in our DFT code, so they aren't typical. Each charge has the spin that a search for lower electronic states found in our DFT code, and keeps it with the hole. Of the charges that stayed at the defect, those given are up to three that HSE06 has lowest as the Fermi level crosses the gap of Si, with the one at its top, and the neutral one of a bare O vacancy. None under −4 was tried, and those over +4 only for some impurities and added protons. The defect's own images are removed by that model too, with static permittivities, and its cell is lined up with the clean stack at the far atoms. Each binding energy is calculated as a difference from the same line in a gas, and put on an absolute scale by the measured F 1s at 694.23 eV in HF (as given in Huang, J. Chem. Theory Comput., 20, 7990, 2024). A shift uses no measured value. The valence edge of Si is its bulk's, at the layer's middle in the clean stack, in each functional's own bands, and a crystal's includes spin–orbit coupling. Its distance from this cell's last filled level is our DFT code's, with r²SCAN's for PBEsol. A measurement from the Fermi level is higher by that level's height over the edge. Against measurements, this study's HSE06 values (r²SCAN's at metals) were off on average by 0.32 eV (28.4%) in 55 shifts of atoms at interfaces or defects (with the right sign in 50 of the 51 of 0.3 eV or more), 0.33 eV (12.1%) in 16 shifts between layers (with the right sign in 16 of the 16 of 0.3 eV or more) and 0.42 eV (42% of a typical shift of 1 eV) in 38 lines counted from another element's or from a metal's Fermi level. Our marks are 25% with nine right signs in ten for each of the first two groups, and 0.5 eV for the third. By those, the first misses. Without GeO₂'s values, whose miss led us to change Ge's PAW file, the first group was 0.29 eV (26.6%) off, and the first misses. 49 more measured values have no calculated one. A measured peak's assignment to a bonding is itself often inferred, and some were measured on another shell, as Ga's and Ge's 3d. As a test of the frozen core, HSE06's shifts between gas molecules were set against all-electron ΔSCF in PySCF: F 1s was, on average over 9 shifts, 0.05 eV (3%) off, mostly too large. Each value is one atom's, in one small model, and atoms of one bonding differ by a few tenths of an eV in a glass. The core is frozen but for the hole."], "members": [{"member": "a dangling bond on Si, backed by three Si, with F (built at H120), 0.3 Å into the Si from interface 2: F245, added, with bonds to one Si", "HSE06": 685.06, "r²SCAN": 685.44, "PBEsol": 685.52}, {"member": "a dangling bond on Si, backed by two N and one O, with F (built at H176), 3.2 Å into the amorphous Si₂N₂O from interface 2: F245, added, with bonds to one Si", "HSE06": 685.83, "r²SCAN": 686.24, "PBEsol": 686.31}], "agreement": {"margin": 0.1, "all methods": {"on_each_member's_sign": {"agree": 2, "disagree": 0}, "on_each_pair's_order": {"agree": 1, "disagree": 0}}, "r²SCAN against HSE06": {"on_each_member's_sign": {"agree": 2, "disagree": 0}, "on_each_pair's_order": {"agree": 1, "disagree": 0}, "mean_difference": 0.395, "mean_absolute_difference_as_percent_of_the_mean_size": 0.1, "mean_absolute_difference_in_changes_between_members_as_percent_of_their_mean_size": 3.9}, "PBEsol against HSE06": {"on_each_member's_sign": {"agree": 2, "disagree": 0}, "on_each_pair's_order": {"agree": 1, "disagree": 0}, "mean_difference": 0.47, "mean_absolute_difference_as_percent_of_the_mean_size": 0.1, "mean_absolute_difference_in_changes_between_members_as_percent_of_their_mean_size": 2.6}}}, {"quantity": "the change that the defect makes in an atom's O 1s binding energy, in eV, with the defect in charge 0", "methods_and_checks": ["XPS binding energies by ΔSCF in VASP 6.6.1, with plane waves to 420 eV and PAW potentials, in the screened hybrid HSE06, the meta-GGA r²SCAN and the GGA PBEsol, each self-consistent. A binding energy is the total energy with one core electron taken from one atom, less the ground state's, with the atoms held. The valence electrons relax about the hole. The hole is spherical and has no spin, and the other core electrons are frozen, so there are no multiplets, spin–orbit splittings, satellites or widths. The structures were relaxed beforehand in our DFT code's HSE06. The runs have the one k-point (¼, ¼, ¼). The electron leaves the cell, and the hole's periodic images are removed by this study's own solution of Komsa and Pasquarello's model, with the layers' calculated optical permittivities. That leaves a lone hole at its nearest interface, with the thick layer on each side going on for ever, and with any layer of under 8.5 Å between them as it is. No layer has free carriers. The defect has the lowest form that a search found near its site, from starts that were built by rule or proposed by learned potentials. It's named as it was built, and its bonds show what it became. Only a few of the added and near atoms have a hole. Most near ones were picked for a bond to an added atom or for the largest change of their potential in our DFT code, so they aren't typical. Each charge has the spin that a search for lower electronic states found in our DFT code, and keeps it with the hole. Of the charges that stayed at the defect, those given are up to three that HSE06 has lowest as the Fermi level crosses the gap of Si, with the one at its top, and the neutral one of a bare O vacancy. None under −4 was tried, and those over +4 only for some impurities and added protons. The defect's own images are removed by that model too, with static permittivities, and its cell is lined up with the clean stack at the far atoms. Each binding energy is calculated as a difference from the same line in a gas, and put on an absolute scale by the measured O 1s at 539.9 eV in H₂O (as given in Huang, J. Chem. Theory Comput., 20, 7990, 2024). A shift uses no measured value. The valence edge of Si is its bulk's, at the layer's middle in the clean stack, in each functional's own bands, and a crystal's includes spin–orbit coupling. Its distance from this cell's last filled level is our DFT code's, with r²SCAN's for PBEsol. A measurement from the Fermi level is higher by that level's height over the edge. Against measurements, this study's HSE06 values (r²SCAN's at metals) were off on average by 0.32 eV (28.4%) in 55 shifts of atoms at interfaces or defects (with the right sign in 50 of the 51 of 0.3 eV or more), 0.33 eV (12.1%) in 16 shifts between layers (with the right sign in 16 of the 16 of 0.3 eV or more) and 0.42 eV (42% of a typical shift of 1 eV) in 38 lines counted from another element's or from a metal's Fermi level. Our marks are 25% with nine right signs in ten for each of the first two groups, and 0.5 eV for the third. By those, the first misses. Without GeO₂'s values, whose miss led us to change Ge's PAW file, the first group was 0.29 eV (26.6%) off, and the first misses. 49 more measured values have no calculated one. A measured peak's assignment to a bonding is itself often inferred, and some were measured on another shell, as Ga's and Ge's 3d. Of the shifts in the first two groups, O's 12 were 0.50 eV (32.1%) off. As a test of the frozen core, HSE06's shifts between gas molecules were set against all-electron ΔSCF in PySCF: O 1s was, on average over 15 shifts, 0.02 eV (1%) off. Each value is one atom's, in one small model, and atoms of one bonding differ by a few tenths of an eV in a glass. The core is frozen but for the hole."], "members": [{"member": "a dangling bond on Si, backed by three Si, with F (built at H120), 0.3 Å into the Si from interface 2: O244, 3.0 Å from the defect's centre, with bonds to two Si", "HSE06": -0.12, "r²SCAN": -0.11, "PBEsol": -0.1}, {"member": "a dangling bond on Si, backed by two N and one O, with F (built at H176), 3.2 Å into the amorphous Si₂N₂O from interface 2: O243, 3.0 Å from the defect's centre, with bonds to two Si", "HSE06": -0.2, "r²SCAN": -0.19, "PBEsol": -0.19}], "agreement": {"margin": 0.1, "all methods": {"on_each_member's_sign": {"agree": 1, "disagree": 0, "too_close_to_tell": 1}, "on_each_pair's_order": {"agree": 0, "disagree": 0, "too_close_to_tell": 1}}, "r²SCAN against HSE06": {"on_each_member's_sign": {"agree": 2, "disagree": 0}, "on_each_pair's_order": {"agree": 0, "disagree": 0, "too_close_to_tell": 1}, "mean_difference": 0.01, "mean_absolute_difference_as_percent_of_the_mean_size": 6.3, "mean_absolute_difference_in_changes_between_members_as_percent_of_their_mean_size": null}, "PBEsol against HSE06": {"on_each_member's_sign": {"agree": 1, "disagree": 0, "too_close_to_tell": 1}, "on_each_pair's_order": {"agree": 0, "disagree": 0, "too_close_to_tell": 1}, "mean_difference": 0.015, "mean_absolute_difference_as_percent_of_the_mean_size": 9.4, "mean_absolute_difference_in_changes_between_members_as_percent_of_their_mean_size": null}}}, {"quantity": "the change that the defect makes in an atom's Si 2p binding energy, in eV, with the defect in charge 0", "methods_and_checks": ["XPS binding energies by ΔSCF in VASP 6.6.1, with plane waves to 420 eV and PAW potentials, in the screened hybrid HSE06, the meta-GGA r²SCAN and the GGA PBEsol, each self-consistent. A binding energy is the total energy with one core electron taken from one atom, less the ground state's, with the atoms held. The valence electrons relax about the hole. The hole is spherical and has no spin, and the other core electrons are frozen, so there are no multiplets, spin–orbit splittings, satellites or widths. The structures were relaxed beforehand in our DFT code's HSE06. The runs have the one k-point (¼, ¼, ¼). The electron leaves the cell, and the hole's periodic images are removed by this study's own solution of Komsa and Pasquarello's model, with the layers' calculated optical permittivities. That leaves a lone hole at its nearest interface, with the thick layer on each side going on for ever, and with any layer of under 8.5 Å between them as it is. No layer has free carriers. The defect has the lowest form that a search found near its site, from starts that were built by rule or proposed by learned potentials. It's named as it was built, and its bonds show what it became. Only a few of the added and near atoms have a hole. Most near ones were picked for a bond to an added atom or for the largest change of their potential in our DFT code, so they aren't typical. Each charge has the spin that a search for lower electronic states found in our DFT code, and keeps it with the hole. Of the charges that stayed at the defect, those given are up to three that HSE06 has lowest as the Fermi level crosses the gap of Si, with the one at its top, and the neutral one of a bare O vacancy. None under −4 was tried, and those over +4 only for some impurities and added protons. The defect's own images are removed by that model too, with static permittivities, and its cell is lined up with the clean stack at the far atoms. Each binding energy is calculated as a difference from the same line in a gas, and put on an absolute scale by the measured Si 2p at 107.3 eV in SiH₄ (as given in Ozaki, arXiv:1607.05544, 2016). A shift uses no measured value. The valence edge of Si is its bulk's, at the layer's middle in the clean stack, in each functional's own bands, and a crystal's includes spin–orbit coupling. Its distance from this cell's last filled level is our DFT code's, with r²SCAN's for PBEsol. A measurement from the Fermi level is higher by that level's height over the edge. Against measurements, this study's HSE06 values (r²SCAN's at metals) were off on average by 0.32 eV (28.4%) in 55 shifts of atoms at interfaces or defects (with the right sign in 50 of the 51 of 0.3 eV or more), 0.33 eV (12.1%) in 16 shifts between layers (with the right sign in 16 of the 16 of 0.3 eV or more) and 0.42 eV (42% of a typical shift of 1 eV) in 38 lines counted from another element's or from a metal's Fermi level. Our marks are 25% with nine right signs in ten for each of the first two groups, and 0.5 eV for the third. By those, the first misses. Without GeO₂'s values, whose miss led us to change Ge's PAW file, the first group was 0.29 eV (26.6%) off, and the first misses. 49 more measured values have no calculated one. A measured peak's assignment to a bonding is itself often inferred, and some were measured on another shell, as Ga's and Ge's 3d. Of the shifts in the first two groups, Si's 36 were 0.20 eV (10.8%) off. As a test of the frozen core, HSE06's shifts between gas molecules were set against all-electron ΔSCF in PySCF: Si 2p was, on average over 5 shifts, 0.26 eV (12%) too large. Each value is one atom's, in one small model, and atoms of one bonding differ by a few tenths of an eV in a glass. The core is frozen but for the hole."], "members": [{"member": "a dangling bond on Si, backed by three Si, with F (built at H120), 0.3 Å into the Si from interface 2: Si8, bonded to the added F, with bonds to three Si and one F", "HSE06": 1.07, "r²SCAN": 1.06, "PBEsol": 0.98}, {"member": "a dangling bond on Si, backed by two N and one O, with F (built at H176), 3.2 Å into the amorphous Si₂N₂O from interface 2: Si175, bonded to the added F, with bonds to two N, one F and one O", "HSE06": 1.14, "r²SCAN": 1.13, "PBEsol": 1.06}], "agreement": {"margin": 0.1, "all methods": {"on_each_member's_sign": {"agree": 2, "disagree": 0}, "on_each_pair's_order": {"agree": 0, "disagree": 0, "too_close_to_tell": 1}}, "r²SCAN against HSE06": {"on_each_member's_sign": {"agree": 2, "disagree": 0}, "on_each_pair's_order": {"agree": 0, "disagree": 0, "too_close_to_tell": 1}, "mean_difference": -0.01, "mean_absolute_difference_as_percent_of_the_mean_size": 0.9, "mean_absolute_difference_in_changes_between_members_as_percent_of_their_mean_size": null}, "PBEsol against HSE06": {"on_each_member's_sign": {"agree": 2, "disagree": 0}, "on_each_pair's_order": {"agree": 0, "disagree": 0, "too_close_to_tell": 1}, "mean_difference": -0.085, "mean_absolute_difference_as_percent_of_the_mean_size": 7.7, "mean_absolute_difference_in_changes_between_members_as_percent_of_their_mean_size": null}}}]}